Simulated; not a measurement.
{"formula": "EuCd2As2", "space_group": "P-3m1", "property": "optical response and colour of a metal", "method": {"name": "r²SCAN+rVV10", "program": "dft", "known_error": "In our tests on 21 metals, its reflectance near 633 nm missed the measured one by 4 percentage points in the median, but by 19 to 28 in copper, TiN and AuAl₂, and in an earlier test by 38 in VN."}, "notes": ["The spectrum is that of independent particles, without local fields or spin–orbit coupling. The free electrons' damping isn't calculated, but taken as 0.1 eV. The transitions between bands are smeared by 0.1 eV, and their lifetimes, which would smooth peaks and dips, are left out.", "A reflectance is a flat surface's at normal incidence, and the colour is that of its mirror reflection in daylight. They and ε are means over polarisations. The film is free-standing and has that mean ε, and the sunlight is AM1.5G. The sphere is far smaller than the wavelength, and a value for a range is a mean over photon energy.", "These are the figures of the magnetic order that is given, and can change much with that order. The plasma energy and colour can be far off if the moments are false. r²SCAN+rVV10 misplaces the f levels of Eu, so the transitions from or to them are unreliable.", "The remaining notes are on the crystal's structure and ground state.", "r²SCAN can make the volume of a compound of divalent Eu 5% too small."], "caution": "Some of these results are doubtful; see the notes after them.", "values": {"unscreened_plasma_energy_of_free_electrons_eV": null, "polarisation_of_plasmon_and_onset": "none, as they are those of the mean ε", "lowest_plasmon_eV": null, "interband_onset_eV": null, "reflectance_percent": {"450 nm": 44, "550 nm": 37, "633 nm": 34, "650 nm": 34}, "permittivity_at_633_nm": {"ε1": 13, "ε2": 5.0}, "interband_ε2": {"0.5 eV": 10, "0.75 eV": 9.3, "1 eV": 6.7, "1.25 eV": 4.5, "1.5 eV": 4.1, "2 eV": 4.9, "3 eV": 14, "5 eV": 10}, "colour_CIELAB": {"L*": 67, "a*": -1, "b*": -7, "C*": 7}, "sunlight_absorbed_by_an_opaque_piece_percent": 64, "daylight_through_a_10_nm_film_percent": 42, "width_of_hyperbolic_range_eV": 0.0, "absorption_of_a_small_sphere_in_water_um2_per_um3": {"400 to 700 nm": 6.0, "700 to 1350 nm": 2.9}, "mean_interband_ε2_from_800_to_2500_nm": 6.9}, "structure": {"cell": {"a": 4.44, "c": 7.215}, "sites": [["Eu", "1a", 0, 0, 0], ["Cd", "2d", "1/3", "2/3", 0.3651], ["As", "2d", "1/3", "2/3", 0.757]], "relaxed_in": "r²SCAN+rVV10", "starting_structure": "a calculated one from the Materials Project"}, "ground_state": {"method": "r²SCAN+rVV10", "program": "dft", "energy_above_hull_meV_per_atom": 0, "magnetic_order": "ferromagnetic", "kind_of_order_is_decided_in_this_method": false}, "notes_on_the_results": {"notes": ["A gap has been measured in this crystal, though the bands that are used here have none. So it may really be no metal, and the results hold only for the calculated state.", "In this method it is a semimetal, whose few free carriers depend on how the Fermi level is smeared. Their plasma energy comes out about 0.7 eV (0.8 across c and 0.3 along c), which is too rough to count as a value, and the plasmon gets none either.", "Up to 8 eV, the mean ε₂ of the transitions between bands has local peaks of 11 at 0.6 eV and 18 at 3.5 eV. It is already over 1 at 0.3 eV, the lowest energy that is looked at, so no onset is given.", "Between 0.5 and 5 eV, a small sphere of it in water absorbs with its most prominent peak at 1.00 eV, where its cross-section for each volume is 3.4 μm² per μm³ and ε is 8.6 + 7.1i for the polarisation that absorbs most. By 5 eV that cross-section has risen further, to 51. The sphere's plasmon needs ε₁ near −3.5 and a small ε₂.", "From 4.07 eV to 4.57 eV, ε₁ is negative for one polarisation and positive for another. But to count as hyperbolic it has to be larger in size than ε₂ in both, and no such range is 0.05 eV wide. Within that stretch it comes nearest at 4.46 eV, where ε is −1.7 + 12i across c and 1.9 + 13i along c.", "The remaining notes are on the crystal's structure and ground state.", "The magnetic order is undecided, since the lowest states are too close to rank with confidence.", "r²SCAN puts europium's filled 4f states too high, which often closes a gap, and then makes its magnetic order unreliable. In that functional the crystal's electrons nearly fill whole bands, so the real one may well be a semiconductor.", "r²SCAN+rVV10 can choose the wrong magnetic order in a metal."]}, "run_times": {"this_property": ["r²SCAN+rVV10 single point with independent-particle optics (5 atoms, 900 k-points, 47 empty bands, spin-polarised): 4.8 min on 16 vCPUs (AMD EPYC)."]}}